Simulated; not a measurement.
{"formula": "Sc2HfN2", "space_group": "R-3m", "property": "surface energy and work function", "of": {"face": "(0 1 -1 2)", "termination": "Sc, with N at 0.62 Å beneath it as cut"}, "method": {"name": "r²SCAN on a slab", "program": "dft", "known_error": "In our r²SCAN tests on four faces of Fe and Ni, work functions were 0.25 to 1.0 eV too low, and Fe's mean surface energy matched measurement; other magnets' are untested."}, "notes": ["The slab was started in the crystal's magnetic order, and no other was tried at the face.", "The surface stress is rough: in our test on one face of a metal, it went from 0.8 to 1.9 N/m with the mesh and the thickness.", "The slab is bare and stoichiometric. A learned potential (PET-OMat) chose its cut and starting positions, from which r²SCAN relaxed it. A reconstruction may have been missed, and no other thickness was tried.", "The values leave out spin–orbit coupling."], "caution": "The crystal's structure or ground state is in some doubt; see the notes after the results.", "values": {"surface_energy_J_per_m2": 1.79, "work_function_eV": 3.09, "tensile_surface_stress_averaged_over_directions_N_per_m": 1.4, "outer_atoms_move_out_from_slab_middle_A": {"Sc": -0.11}}, "structure": {"cell": {"a": 3.211, "c": 23.782}, "sites": [["Sc", "6c", 0, 0, 0.2274], ["Hf", "3a", 0, 0, 0], ["N", "6c", 0, 0, 0.3877]], "relaxed_in": "r²SCAN", "starting_structure": "a calculated one from the Alexandria database", "slab": {"atoms": 20, "thickness_A": 10.8, "surface_cell": {"a": 3.21, "b": 8.14, "gamma": 90.0}}}, "ground_state": {"method": "r²SCAN", "program": "dft", "energy_above_hull_meV_per_atom": 81, "magnetic_order": "antiferromagnetic"}, "notes_on_the_results": {"notes": ["The cut breaks 23.0 Sc–Sc (3.21 to 3.43 Å), 15.3 Sc–Hf (3.13 Å), 7.7 Hf–Hf (3.21 Å), 7.7 Hf–N (2.26 Å) and 7.7 Sc–N (2.22 Å) bonds per nm², for the two new faces together.", "The remaining notes are on the crystal's structure and ground state.", "Only some starts reach its moments, and DFT often gives such a metal moments that the real one lacks, so this one's may not be real."]}, "run_times": {"this_property": ["The learned potential PET-OMat, first guess at the structure, which DFT may not use (5 atoms): 18 s on 4 vCPUs (Intel Xeon).", "The learned potential PET-OMat, screening and relaxations of candidate slabs, 3 runs (at most 96 atoms): from 29 s (1 face) to 52 s (14 faces) on 16 vCPUs, summing to 1.9 min.", "r²SCAN relaxation in a fixed cell (10 atoms, 144 k-points, spin-polarised, cell with vacuum, 5 steps): 35 s on 4 vCPUs (AMD EPYC 9R45).", "r²SCAN relaxation in a fixed cell, 3 runs (spin-polarised, cell with vacuum, 6 steps): from 2.6 min (20 atoms, 60 k-points) to 11 min (40 atoms, 30 k-points) on 16 vCPUs (Intel Xeon), summing to 20 min.", "r²SCAN single point, 2 runs (spin-polarised): 59 s (10 atoms, 289 k-points, cell with vacuum) and 4.0 min (5 atoms, 2,601 k-points) on 4 vCPUs (Intel Xeon).", "r²SCAN single point, 6 runs (spin-polarised): from 88 s (5 atoms, 2,856 k-points) to 18 min (40 atoms, 63 k-points, cell with vacuum) on 16 vCPUs (Intel Xeon), summing to 34 min.", "Together these used 15 vCPU-hours.", "These runs were for 4 cuts of its faces together."]}}